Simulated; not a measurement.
{"formula": "MoSe2", "space_group": "P6_3/mmc", "property": "barrier to an ion's migration", "of": {"ion": "Se", "charge": -2, "mechanism": "vacancy", "path": "the easiest"}, "method": {"name": "r²SCAN+rVV10 in a supercell, on paths from nudged elastic bands in the learned potential PET-MAD", "program": "The DFT code, with UPET 0.3.1 and ASE 3.30 for the paths", "known_error": "For doubly charged ions in crystals without moments we have compared only four barriers with measurements, which plain r²SCAN missed by 0.1 to 0.3 eV, three of them too low."}, "notes": ["The remaining notes are on the crystal's structure and ground state.", "A real form can lie above another if it is made at high pressure or temperature. DFT can also misrank two forms, as r²SCAN puts rutile above anatase, and hcp Co above bcc."], "caution": "Some of these results are doubtful; see the notes after them.", "values": {"barrier_eV": null}, "structure": {"cell": {"a": 3.309, "c": 13.224}, "sites": [["Mo", "2b", 0, 0, 0.25], ["Se", "4f", "1/3", "2/3", 0.1248]], "relaxed_in": "r²SCAN+rVV10", "starting_structure": "a calculated one from the Materials Project"}, "ground_state": {"method": "r²SCAN+rVV10", "program": "dft", "energy_above_hull_meV_per_atom": 6, "magnetic_order": "none"}, "notes_on_the_results": {"notes": ["No barrier is given, since with the charge of Se as a simple ion, the vacancy's supercell has an empty level that is no higher than the top of the crystal's valence band, so the vacancy wouldn't keep that charge in r²SCAN+rVV10.", "The search ran in the learned potential PET-MAD, in a supercell of 54 atoms that repeats every 9.9 Å, with the crystal's lattice held. The vacancy is made by removing Se²⁻, against a uniform background charge.", "Energies are counted from the vacancy's lowest form, and the potential's values, with the same correction for the cell's size, are in brackets. Those come from structures that the potential relaxed and DFT didn't. The hop calculated in r²SCAN+rVV10 is one of 3.31 Å along a, with its saddle at 1.65 eV (1.85).", "The potential's own energies, on structures that it relaxed and DFT didn't, give 1.85 eV. Taken as they stand, DFT's give a path in the ab plane at 1.65 eV, which includes −0.04 eV for the cell's size, from structures that the potential relaxed and DFT didn't. That figure fails a check, so it may be far off, and doesn't count as a value.", "In the supercell the potential has 1.88 eV for the saddle that limits its own easiest path, and on the same structures, with no atom moved, a second potential, PET-OMat, has 1.84 eV.", "The remaining notes are on the crystal's structure and ground state.", "The crystal lies 6 meV per atom above another structure of this formula, one from the Materials Project in space group R3m.", "At its size, the gap in r²SCAN+rVV10 is typically 20 to 40% too narrow, by our tests, and can be under half the real one."]}, "run_times": {"this_property": ["The learned potential PET-MAD, relaxations and nudged elastic bands for a vacancy's hops (53 atoms, at least 5 paths, minima and saddles relaxed again with 323 atoms): 2.9 min on 16 vCPUs (Intel Xeon).", "The learned potential PET-MAD, finite-difference Hessian to precondition DFT's steps, 2 runs (53 atoms): 32 to 33 s each on 4 vCPUs (AMD EPYC).", "r²SCAN+rVV10 single point, 5 runs (53 atoms, 1 k-point, charged cell): 21 to 25 s each on 4 vCPUs (AMD EPYC), summing to 1.9 min.", "Together these used 58 vCPU-minutes."]}}